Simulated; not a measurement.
{"material": "amorphous Sn₃₄Zn₂₉Hf₂₃Ga₁₄ oxide", "family": "amorphous oxide semiconductors", "design": {"base": "Sn", "second": "Zn", "second_percent": 29, "third": "Ga", "third_percent": 14, "fourth": "Hf", "fourth_percent": 23}, "nominal_atomic_percent": {"Ga": 5.3, "Hf": 8.71, "O": 62.12, "Sn": 12.88, "Zn": 10.98}, "method": "The learned potential PET-MAD-S 1.6 cooled 6 melts of about 100 atoms (starting temperature 3400 to 4400 K) at 75 to 97 K/ps, with its pressure corrected to DFT's, to 45% of their starting temperature, and then to 300 K in a few ps. r²SCAN+rVV10 then relaxed each glass's atoms and volume at 0 K. Springs kept the hot anions from pairing. So fast a quench leaves more disorder than a real glass has, and the composition may really crystallise or unmix. VASP then calculated the cells in r²SCAN+rVV10 at one k-point, without spin. A cell counts as relaxed if no force is over 0.15 eV/Å. A learned potential proposes how the ions follow a strain or a field, and directions in which it slides are pinned. That can leave one cell's modulus a fifth too high. The moduli are Voigt's averages, an upper bound. Neighbours are counted within 1.32 times the cation's usual distance to its three nearest anions, and their means are over the cations. The mean bond length averages each kind of bond's median. The formation energy is from the elements' crystals and molecules, whose runs had their own cutoff and k-meshes, with no correction. The electrons' responses are plain r²SCAN's. ε∞ is from our DFT code, by perturbation theory on a 3×3×3 mesh, with the cells as VASP had relaxed them. The ions' part of κ is VASP's, with Born charges from a finite field at one k-point. The spectrum is VASP's, of independent electrons on a 3×3×3 mesh, with the empty bands raised by HSE06's shift. Tauc's line is fitted where α is 30,000 to 200,000 per cm, and no gap is given where it ends well below the cells' lowest transitions. The index is at 633 nm, from our DFT code's ε∞, with that spectrum's dispersion.", "check_against_measurements": {"summary": "Against measurements on dense films and bulk glasses of oxides and oxynitrides, this method's mean error, and its root-mean-square error in a change, were: density 1% low and 5% (45 cases); Young's modulus 18% low and 21% (29 cases); index 1% high and 3% (34 cases); dielectric constant κ 3% low and 37% (76 cases); Tauc gap 13% low and 23% (31 cases, and 1 with no value). Over amorphous materials of all sorts, they were 1% high and 2% for 50 bond lengths, and 1% high and 13% for 53 coordination numbers. No formation energy or thermal conductivity was compared. Those cases had ε∞ from VASP's finite field at one k-point, so the index and κ with our DFT code's ε∞ haven't been compared with measurements.", "properties": {"density": {"bar": "met", "least_change_taken_as_resolved": "12%"}, "Young's modulus": {"bar": "missed, with an error in a change of 21% (23% among films), against a bar of 11% and 64% for predicting no change", "least_change_taken_as_resolved": "26%"}, "refractive index": {"bar": "missed, with an error in a change of 4.1% among films, against a bar of 3.5% and 19% for predicting no change", "least_change_taken_as_resolved": "7%"}, "dielectric constant κ": {"bar": "missed, with an error in a change of 37% (45% among films), against a bar of 15% and 90% for predicting no change", "least_change_taken_as_resolved": "57%"}, "mean bond length": {"bar": "missed, with an error in a change of 2.7% among films, against a bar of 2% and 22% for predicting no change", "least_change_taken_as_resolved": "4%"}, "mean coordination number": {"bar": "missed, with an error in a change of 13% (15% among films), against a bar of 10% and 69% for predicting no change", "least_change_taken_as_resolved": "17%"}}}, "density_g_per_cm3": {"mean": 6.865, "standard_error": 0.036, "cells": 6}, "youngs_modulus_gpa": {"mean": 111.568, "standard_error": 3.302, "cells": 6}, "refractive_index": {"mean": 2.062, "standard_error": 0.009, "cells": 4}, "static_dielectric_constant": {"mean": 16.052, "standard_error": 0.43, "cells": 4}, "mean_coordination": {"mean": 5.346, "standard_error": 0.026, "cells": 6}, "mean_bond_length_angstrom": {"mean": 2.038, "standard_error": 0.002, "cells": 6}, "formation_energy_ev_per_atom": {"mean": -2.239, "standard_error": 0.005, "cells": 6}, "reuss_lower_bound_on_youngs_modulus_gpa": 93.394, "neighbours": {"Ga": {"O": {"number": 4.562, "median_distance_angstrom": 1.886}}, "Hf": {"O": {"number": 6.385, "median_distance_angstrom": 2.11}}, "O": {"Ga": {"number": 0.39, "median_distance_angstrom": 1.886}, "Hf": {"number": 0.888, "median_distance_angstrom": 2.11}, "Sn": {"number": 1.174, "median_distance_angstrom": 2.055}, "Zn": {"number": 0.807, "median_distance_angstrom": 2.009}}, "Sn": {"O": {"number": 5.628, "median_distance_angstrom": 2.055}}, "Zn": {"O": {"number": 4.576, "median_distance_angstrom": 2.009}}}, "notes_on_the_results": {"remarks": ["HSE06's highest filled and lowest empty levels at Γ, which may be a defect's, lie 2.97, 3.17, 2.80, 3.32 eV apart in the cells. It puts the six levels on each side of the gap 1.17 eV further apart, on average, than r²SCAN does.", "No Tauc gap is given, since the fitted line ends below the cells' lowest transitions.", "The cells' own indices are 2.086, 2.062, 2.058, 2.042, and those cells' mean density is 6.850 g/cm³."]}, "run_times": ["r²SCAN response to a field in our DFT code, 4 runs (98 to 103 atoms): 32 to 39 s each on one H100."]}